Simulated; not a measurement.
{"formula": "Cu2SiTe3", "space_group": "Cc", "property": "point defect", "of": {"defect": "interstitial Si"}, "method": {"name": "r²SCAN+rVV10 supercell at one k-point, searched from several starting structures in PBEsol, corrected for its size, and set against HSE06's band edges", "program": "VASP 6.6.1, with our DFT code for the band edges and the permittivity, and pydefect 0.10.1 for the correction"}, "notes": ["Each charge's spin was chosen at a k-point that splits degenerate levels, and in PBEsol unless another came close there, so a higher one may be the true one. Only its likeliest places were calculated, so a lower one may have been missed. Only the nearest neighbours are listed, so longer bonds may be left out.", "The remaining notes are on the crystal's structure and ground state.", "The ground state's two gaps alone don't show whether spin–orbit coupling has inverted the bands.", "r²SCAN+rVV10 puts Cu's and Ag's filled d levels too high, so such a compound's gap is typically 0.6 to 1.1 eV too narrow, and can close.", "With spin–orbit coupling a gap in r²SCAN+rVV10 is usually too narrow, unless the bands are inverted, so it needn't be nearer the real one than the gap without."], "caution": "Some of these results are doubtful; see the notes after them.", "values": {"host_band_gap_eV": 0.87, "stable_charges": null, "transition_levels": [{"charges": "+2/0", "above_valence_band_eV": null, "below_conduction_band_eV": null}, {"charges": "0/-2", "above_valence_band_eV": null, "below_conduction_band_eV": null}], "formation_energy_with_fermi_level_at_valence_band_top_eV": {"+2": 1.98, "0": 2.43, "-2": 4.06}, "formation_energy_with_fermi_level_in_mid_gap_eV": 2.43, "growth_for_these_energies": {"favours_the_defect": "most", "chemical_potentials_from_elements_at_0_K_eV": {"Si": -0.02}, "in_equilibrium_with": ["the phases into which the crystal would decompose, in its place", "solid Cu₄Si from our own calculations", "solid Si₂Te₃ from our own calculations", "solid Cu₃SiTe₄ from Alexandria"]}}, "structure": {"cell": {"a": 7.191, "b": 12.532, "c": 7.208, "beta": 108.97}, "sites": [["Cu", "4a", 0, 0.0851, 0], ["Cu", "4a", 0.0127, 0.2534, 0.5045], ["Si", "4a", 0.0219, 0.415, 0.0201], ["Te", "4a", 0.3799, 0.084, 0.1345], ["Te", "4a", 0.3858, 0.2481, 0.6329], ["Te", "4a", 0.391, 0.4151, 0.1265]], "relaxed_in": "r²SCAN+rVV10", "starting_structure": "a calculated one from the Materials Project"}, "ground_state": {"method": "r²SCAN+rVV10", "program": "our DFT code", "energy_above_hull_meV_per_atom": 21, "magnetic_order": "none"}, "notes_on_the_results": {"notes": ["Charges from +4 to −2 were calculated, in a supercell of 48 atoms whose images lie 11.0 Å apart. There, at one mean-value k-point, away from Γ, VASP relaxed 27 defect structures with PBEsol, and then, with r²SCAN+rVV10, the best at each charge that the defect held. A relaxation stops, often at its first step in the second functional, once it is predicted to gain under 4 meV more in the first or 8 meV in the second, and that gain is counted. One that runs out of steps may have up to 50 meV left. The size correction (after Kumagai and Oba) uses a static permittivity of 11.8 to 14.0 by axis, from our DFT code's perturbation theory with r²SCAN. That functional gives this crystal a direct gap of only 0.52 eV, so the permittivity is a rough one, from a coarse k-mesh that avoids the points of high symmetry.", "Aligned by the mean electrostatic potential, HSE06's valence-band top lies 0.38 eV below r²SCAN+rVV10's, and its conduction-band bottom 0.09 eV above r²SCAN+rVV10's, whose gap is 0.41 eV with the supercell's settings. These values leave out spin–orbit coupling, which narrows the ground state's gap by 0.15 eV. Unless it is said below, a deep level stays put while those edges move, so its depth changes by that edge's shift.", "At a charge of +2, it has 3 Cu at 2.41 to 2.46 Å, 1 Si at 2.71 Å and 2 Te at 2.91 Å. At a charge of 0, it has 1 Si at 2.37 Å, 3 Cu at 2.41 Å and 1 Te at 2.85 Å. At a charge of −2, it has 2 Si at 2.30 to 2.40 Å, 2 Cu at 2.45 to 2.60 Å and 1 Te at 2.77 Å, and one Si atom has moved 1.5 Å towards it.", "These energies put the crystal 21 meV per atom above its competing phases of other formulas, which is within the functional's error, so it is taken as level with them, which narrows the chemical potentials' range or fixes them. From its element at 0 K, whatever else that would form, it costs 0.02 eV less.", "At a charge of +2 the defect can capture an electron from the conduction-band bottom, which frees 0.45 eV. Its luminescence isn't settled, since its level (+2/+1) turns on whether one of its orbitals moves with a band edge, which is in doubt, so these numbers are only for information. The atoms then rearrange, by 22.7 amu^½ Å in mass-weighted distance, and give 0.40 eV to phonons, so the emission peaks at 0.05 eV. Of that relaxation, 0.02 eV is the correction for the cell's size, mostly for the ions' polarisation beyond it. The motion and its forces are only those within the cell. An atom moves by 1.5 Å or more, so that distance is too long if a like site lies nearer. By the forces that set off that motion, the phonons' mean energy is 13 meV, and so the Huang–Rhys factor is 31. That makes the band 0.17 eV wide at half its height in the cold, and 0.34 eV at 300 K. The two states' parabolas cross 0.00 eV up, which is the classical barrier to capture without light. Any error in HSE06's gap passes into these energies. This capture is at the level (+2/+1), 0.42 eV above the valence-band top and 0.45 eV below the conduction-band bottom. That isn't among the levels above, since the state at a charge of +1 seems to miss being stable by 0.20 eV (which isn't settled) where it comes nearest. In that state, with one unpaired electron, it has 3 Cu at 2.42 Å, 1 Si at 2.43 Å and 1 Te at 2.91 Å.", "Not every starting structure settled in the search for a distortion that traps an electron at a charge of +2, so a lower state at a charge of +1 may have been missed.", "This method gives each carrier all of its band edge's move from r²SCAN to HSE06, or none of it, though a carrier may really take a part. Carriers in a wide orbital are given all of it, which raises the calculated state by 0.4 eV at a charge of +1 and 0.4 eV at −1, and may be too much. So the energy at a charge of +1 or −1 turns on that, and isn't settled. That leaves the list of stable charges and the levels (+2/0) and (0/−2) unsettled.", "These numbers aren't settled, and are only for information. The charges that came out stable are +2, 0 and −2. With the Fermi level at the valence-band top, the formation energy came out at 2.41 eV at a charge of +1 and 3.50 eV at −1. Counted from the valence-band top, the runs put the level (+2/0) at 0.22 eV and the level (0/−2) at 0.82 eV.", "The remaining notes are on the crystal's structure and ground state.", "Only estimates put some other structures of this formula higher, so one may still be lower. They rest on stored DFT results in our DFT code's r²SCAN, shifted by a fit to the scale of our DFT code's r²SCAN+rVV10. Only the shift depends on structures that a learned potential relaxed."], "on_the_method": {"known_error": "This sort of defect wasn't checked systematically, but donors' levels deeper than 0.1 eV were 0.4 eV from measured ones on average, and anion vacancies' 0.6 eV; formation energies were 0.5 eV off for Schottky and Frenkel pairs, nearly all in halides, and a like calculation of neutral oxygen vacancies was 0.8 eV off."}}, "run_times": {"this_property": ["Our DFT code, r²SCAN single point (12 atoms, 36 k-points): 15 s on 4 vCPUs (Intel Xeon 6975P-C).", "Our DFT code, r²SCAN single point (12 atoms, 135 k-points): 18 s on 16 vCPUs (AMD EPYC).", "Our DFT code, r²SCAN single point with band energies (12 atoms, 80 k-points, bands at 146 k-points): 3 s on one H100 GPU.", "Our DFT code, r²SCAN single point with band energies (12 atoms, 80 k-points, bands at 37 k-points): 42 s on 4 vCPUs (Intel Xeon Platinum 8488C).", "Our DFT code, r²SCAN single point with band energies (12 atoms, 80 k-points, bands at 15 k-points): 9 s on 16 vCPUs (AMD EPYC).", "Our DFT code, HSE06 single point with band energies (12 atoms, 60 k-points, bands at 4 k-points): 4.3 min on 16 vCPUs (AMD EPYC).", "Our DFT code, HSE06 single point (12 atoms, 60 k-points): 3.3 min on 16 vCPUs (AMD EPYC).", "Our DFT code, r²SCAN single point with band energies (12 atoms, 4×4×4 k-mesh, bands at 4 k-points): 17 s on 4 vCPUs (Intel Xeon 6975P-C).", "Our DFT code, r²SCAN DFPT permittivity and Born charges with their ground state (12 atoms, 3×3×3 k-mesh): 14 min on 4 vCPUs (Intel Xeon 6975P-C).", "Our DFT code, r²SCAN DFPT Γ-point phonons with their ground state (12 atoms, 3×3×3 k-mesh): 40 min on 16 vCPUs (Intel Xeon).", "pydefect, finite-size charge corrections, 27 runs: 2 to 3 s each on 4 vCPUs, summing to 55 s.", "Its runs, timed or not, include those on the perfect crystal, and any on an element, but not those behind its hull of competing phases."]}}